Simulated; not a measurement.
{"formula": "LiIn5Se8", "space_group": "P-42m", "property": "electric field gradients and quadrupole couplings", "method": {"name": "r²SCAN+rVV10", "program": "dft", "known_error": "In our tests on 74 crystals, 83 quadrupole couplings of various elements lay typically 10% from the measured ones, and within 25% four times in five, though small ones can be far off."}, "notes": ["The gradients are for atoms at rest. Vzz is the tensor's principal value of largest size. A coupling is the size of eQVzz/h, for the isotope's tabulated quadrupole moment Q (Stone, IAEA, INDC(NDS)-0833, 2021). A site's number counts its element's sites in the structure's order.", "Spin–orbit coupling is left out, which can move the gradients at and beside In. In our tests it moved some heavy elements' by next to nothing, and Bi's in Bi₂Se₃ by over half.", "The remaining notes are on the crystal's structure and ground state.", "The gap in r²SCAN+rVV10 is typically 20 to 30% too narrow, by our tests."], "caution": "Some of these results are doubtful; see the notes after them.", "values": {"sites": {"Li": {"Vzz_1e21_V_per_m2": -0.026, "asymmetry": 0.0, "isotope": "7Li", "quadrupole_coupling_size_MHz": 0.025, "highest_NQR_line_MHz": 0.013}, "In1": {"Vzz_1e21_V_per_m2": 1.65, "asymmetry": 0.0, "Vzz_axis": "along c", "isotope": "115In", "quadrupole_coupling_size_MHz": 30.8, "highest_NQR_line_MHz": 5.14}, "In2": {"Vzz_1e21_V_per_m2": -7.6, "asymmetry": 0.87, "Vzz_axis": "at right angles to c", "isotope": "115In", "quadrupole_coupling_size_MHz": 142, "highest_NQR_line_MHz": 22.1}, "Se1": {"Vzz_1e21_V_per_m2": -14.2, "asymmetry": 0.4}, "Se2": {"Vzz_1e21_V_per_m2": -30.1, "asymmetry": 0.39}}}, "structure": {"cell": {"a": 5.787, "c": 11.711}, "sites": [["Li", "1a", 0, 0, 0], ["In", "1b", 0.5, 0.5, 0.5], ["In", "4m", 0, 0.5, 0.2427], ["Se", "4n", 0.2261, 0.2261, 0.3866], ["Se", "4n", 0.2655, 0.2655, 0.887]], "relaxed_in": "r²SCAN+rVV10", "starting_structure": "a calculated one, made by putting other elements into a structure from the Materials Project or the Crystallography Open Database and relaxing it with the learned potential PET-OMat"}, "ground_state": {"method": "r²SCAN+rVV10", "program": "dft", "energy_above_hull_meV_per_atom": 11, "magnetic_order": "none"}, "notes_on_the_results": {"notes": ["By Löwdin's projections, In1's p orbital along the axis of Vzz holds 0.52 electrons, and the two across it 0.52 each on average; In2's p orbital along the axis of Vzz holds 0.55 electrons, and the two across it 0.51 each on average. These counts move charge from anions to cations, so they compare only between sites with like neighbours, and to about 0.03 electron. In our tests an imbalance of under 0.2 electron followed the gradient poorly.", "Where the asymmetry is near 1, Vzz's sign and axis say little.", "The remaining notes are on the crystal's structure and ground state.", "The crystal lies 11 meV per atom above another structure of this formula, one from Alexandria in space group F-43m."]}, "run_times": {"this_property": ["r²SCAN+rVV10 single point with electric field gradients (14 atoms, 100 k-points): 28 s on 4 vCPUs (Intel Xeon).", "r²SCAN+rVV10 single point (14 atoms, 100 k-points): 35 s on 4 vCPUs (Intel Xeon).", "Together these used 4.2 vCPU-minutes."]}}